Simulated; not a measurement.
{"formula": "BaSrAuSb", "space_group": "F-43m", "property": "Seebeck coefficient against doping and temperature", "of": {"carriers": "electrons"}, "method": {"name": "Boltzmann equation at a constant relaxation time, on HSE06's bands with spin–orbit coupling, as our own script fitted them to its levels and r²SCAN's", "program": "The DFT code and BoltzTraP2 26.3.1", "known_error": "In our tests on 16 doped crystals with gaps under 1 eV in r²SCAN, it missed 66 measured coefficients by 20 μV/K in the median, and nine in ten by under 70."}, "notes": ["BoltzTraP2 interpolated the bands from 342 k-points that symmetry leaves distinct, and misses further points near the edges by about 1 meV.", "Each mass is that of one parabolic band with as many electrons and the same conductivity or Seebeck coefficient. Those are of the electrons alone, and count the undoped crystal's own among them.", "While one sign of carrier conducts, the coefficient depends on how the relaxation time changes with energy, and not on its length. The second set of values has scattering in proportion to the density of states, which in doped crystals missed measurements by more, nearly always falling short, and sometimes had the wrong sign.", "The highest power factor is sought among the dopings of 10¹⁷ to 10²¹ per cm³ that give the coefficient the carriers' own sign, and leave the Fermi level within 0.5 eV of the gap.", "Doping only moves the Fermi level in the static crystal's bands, which is crude at 10²¹ per cm³. Phonon drag and polarons are left out, and whether the crystal can be so doped or so heated isn't calculated.", "The remaining notes are on the crystal's structure and ground state.", "Without spin–orbit coupling, a narrow gap in r²SCAN+rVV10 of a compound of Sb, Te, Hg or Tl can be too wide as well as too narrow."], "caution": "Some of these results are doubtful; see the notes after them.", "structure": {"cell": {"a": 8.028}, "sites": [["Ba", "4a", 0, 0, 0], ["Sr", "4b", 0.5, 0.5, 0.5], ["Au", "4c", 0.25, 0.25, 0.25], ["Sb", "4d", 0.75, 0.75, 0.75]], "relaxed_in": "r²SCAN+rVV10", "starting_structure": "a calculated one from the Alexandria database"}, "values": {"net_doping_per_cm3": [1e+18, 1e+19, 1e+20, 1e+21], "seebeck_coefficient_microvolt_per_K": {"300 K": [-490, -294, -122, -47], "600 K": [-591, -395, -209, -86], "900 K": [-338, -455, -272, -117]}, "seebeck_coefficient_with_scattering_by_density_of_states_microvolt_per_K": {"300 K": [-435, -242, -78, 22], "600 K": [-522, -325, -138, 0], "900 K": [-343, -376, -189, -32]}, "conductivity_over_relaxation_time_1e18_per_ohm_m_s": {"300 K": [0.17, 1.7, 16, 100], "600 K": [0.14, 1.4, 14, 92], "900 K": [0.22, 1.2, 11, 80]}, "undoped_seebeck_coefficient_microvolt_per_K": {"600 K": -151, "900 K": -71}, "undoped_seebeck_coefficient_with_scattering_by_density_of_states_microvolt_per_K": {"600 K": -271, "900 K": -142}, "undoped_conductivity_over_relaxation_time_1e18_per_ohm_m_s": {"600 K": 0.0067, "900 K": 0.18}, "undoped_carriers_of_each_sign_per_cm3": {"600 K": 2.7e+16, "900 K": 8.8e+17}, "fermi_level_above_the_conduction_band_bottom_eV": {"300 K": [-0.08, -0.02, 0.07, 0.26], "600 K": [-0.23, -0.11, 0.03, 0.24], "900 K": [-0.37, -0.22, -0.04, 0.2]}, "conductivity_mass_in_electron_masses": {"300 K": [0.17, 0.17, 0.18, 0.27], "600 K": [0.19, 0.2, 0.21, 0.31], "900 K": [0.24, 0.24, 0.25, 0.35]}, "seebeck_mass_in_electron_masses": {"300 K": [0.97, 0.97, 0.99, 1.6], "600 K": [1.1, 1.1, 1.1, 1.5], "900 K": [1.2, 1.2, 1.3, 1.5]}, "highest_power_factor_over_relaxation_time_1e10_W_per_m_K2_s": {"300 K": 23, "600 K": 72, "900 K": 120}, "doping_at_that_power_factor_per_cm3": {"300 K": 8e+19, "600 K": 5e+20, "900 K": 6e+20}, "seebeck_coefficient_at_that_power_factor_microvolt_per_K": {"300 K": -134, "600 K": -114, "900 K": -150}, "gap_of_these_bands_eV": 0.85}, "ground_state": {"method": "r²SCAN+rVV10", "program": "dft", "energy_above_hull_meV_per_atom": 29, "magnetic_order": "none"}, "notes_on_the_results": {"notes": ["The bands are r²SCAN's, corrected by a fit to HSE06's own levels at 49 k-points. Near the edges the fit misses a point that is left out of it by about 4 meV, on average.", "The bands have a gap of 0.85 eV, against a gap of 0.81 eV in r²SCAN with spin–orbit coupling.", "Within 0.3 eV of their bottom, the conduction bands have minima at a point near k = (0.42, 0, 0) (6 valleys) and at L (4 valleys, 0.18 eV higher). Here k is in the reciprocal axes of the conventional cell. Valleys with a barrier of under 15 meV between them count as one.", "The undoped crystal's own electrons and holes change the coefficient by 10 μV/K or more up to 10¹⁸ per cm³ at 900 K, and the second set's often at heavier doping and lower temperature too. Those values hang on the gap, and on giving electrons and holes the same relaxation time.", "The undoped values hang on the gap, and the coefficient above all on the assumption that electrons and holes have the same relaxation time. At 600 K they hold only for a perfect crystal, since a real one's defects can outnumber so few carriers. At 300 K the gap is too wide for the sums to give them."]}, "run_times": {"this_property": ["r²SCAN single point, 2 runs (4 atoms): 5 s (4×4×4 k-mesh) and 6 s (7×7×7 k-mesh) on 4 vCPUs (AMD EPYC).", "r²SCAN single point with band energies, 5 runs (4 atoms, 4×4×4 k-mesh): from 6 s (bands at 6 k-points) to 11 s (bands at 44 k-points) on 4 vCPUs (AMD EPYC), summing to 43 s.", "r²SCAN+SOC single point with band energies, 4 runs (4 atoms, 4×4×4 k-mesh): from 7 s (bands at 4 k-points) to 12 s (bands at 29 k-points) on 4 vCPUs (AMD EPYC), summing to 39 s.", "r²SCAN+SOC single point with band energies, 3 runs (4 atoms, 4×4×4 k-mesh): from 10 s (bands at 76 k-points) to 18 s (bands at 142 k-points) on 16 vCPUs (AMD EPYC), summing to 46 s.", "Gaussian-process model of a hybrid's correction to the bands, 3 runs: 2 to 3 s each on 4 vCPUs (AMD EPYC), summing to 7 s.", "HSE06+SOC single point with band energies, 2 runs (4 atoms, 4×4×4 k-mesh, light settings): 41 s (bands at 18 k-points) and 52 s (bands at 23 k-points) on 16 vCPUs (AMD EPYC).", "BoltzTraP2, band interpolation and Boltzmann transport (4 atoms, 10 bands, 342 irreducible k-points): 15 s on 4 vCPUs (AMD EPYC).", "BoltzTraP2, band interpolation and search for valleys (4 atoms, 10 bands, 342 irreducible k-points): 14 s on 4 vCPUs (AMD EPYC).", "Together these used 46 vCPU-minutes."]}}